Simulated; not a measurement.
{"formula": "SrNiF5", "space_group": "C2/c", "property": "electronic permittivity and Born charges", "method": {"name": "HSE06 perturbation theory, with the ions held, on the structure from r²SCAN+U (U = 2.4 eV on Ni), in its magnetic order", "program": "dft", "known_error": "In our tests of HSE06 on 15 magnetic insulators, beside four in which it gave no value or didn't finish, the electronic permittivity was typically 6% from the measured one, and no crystal's mean error was much over 10%, except in two compounds of Eu, whose values were 20 and 51% too high."}, "notes": ["The indices and the reflectance, at normal incidence, hold well below the gap and above the vibrations, and the polarisability is by Clausius and Mossotti's relation. A single permittivity is a mean over directions, and the single index and the reflectance follow from the mean electronic permittivity. The principal indices are listed lowest first, and the birefringence is their spread.", "Tensors have x along a and y in the plane of a and b, and a Born tensor is that of the atom at its site's listed position, with a row for each direction of the field. An element's sites are numbered in the structure's order.", "The structure's stability wasn't tested in HSE06.", "The remaining notes are on the crystal's structure and ground state.", "In our tests on five chlorides and bromides, the gap in r²SCAN with a U was up to 1.5 eV too narrow. We have tested no fluoride, whose gap may be several eV too narrow.", "r²SCAN+U can choose the wrong magnetic order, or give one to a crystal that really has none."], "caution": "The crystal's structure or ground state is in some doubt; see the notes after the results.", "values": {"electronic_permittivity": 2.33, "refractive_index": 1.53, "principal_refractive_indices": [1.512, 1.521, 1.549], "birefringence": 0.037, "reflectance_below_the_gap": 0.044, "electronic_polarisability_Å3_per_formula_unit": 7.8, "electronic_permittivity_tensor": [[2.38, 0, 0.04], [0, 2.31, 0], [0.04, 0, 2.31]], "born_charges_e": [{"site": "Sr", "mean": 2.63, "tensor": [[2.7, 0, 0.12], [0, 2.72, 0], [0.14, 0, 2.46]]}, {"site": "Ni", "mean": 2.7, "tensor": [[2.71, -0.15, -0.02], [-0.06, 2.65, 0.09], [-0.04, 0.19, 2.75]]}, {"site": "F1", "mean": -1.14, "tensor": [[-0.76, 0, 0.63], [0, -0.92, 0], [0.62, 0, -1.74]]}, {"site": "F2", "mean": -1.07, "tensor": [[-0.56, -0.11, 0.23], [-0.09, -1.76, 0.11], [0.23, 0.12, -0.9]]}, {"site": "F3", "mean": -1.02, "tensor": [[-1.76, -0.14, -0.59], [-0.11, -0.47, -0.03], [-0.59, -0.03, -0.84]]}]}, "structure": {"cell": {"a": 9.234, "b": 6.414, "c": 7.973, "beta": 115.95}, "sites": [["Sr", "4e", 0, 0.4496, 0.25], ["Ni", "4a", 0, 0, 0], ["F", "4e", 0, 0.0619, 0.25], ["F", "8f", 0.0154, 0.2833, 0.977], ["F", "8f", 0.2134, 0.0221, 0.6105]], "relaxed_in": "r²SCAN+U (U = 2.4 eV on Ni)", "starting_structure": "a calculated one, made by putting other elements into a structure from the Materials Project or the Crystallography Open Database and relaxing it with the learned potential PET-OMat"}, "ground_state": {"method": "r²SCAN+U", "program": "dft", "energy_above_hull_meV_per_atom": 31, "magnetic_order": "antiferromagnetic"}, "notes_on_the_results": {"notes": ["The remaining notes are on the crystal's structure and ground state.", "The crystal lies 31 meV per atom above another structure of this formula, one built by analogy with a form of BaMnF₅, in space group P2_12_12_1."]}, "run_times": {"this_property": ["HSE06 single point (14 atoms, 30 k-points, spin-polarised): 5.4 min on 16 vCPUs (Intel Xeon).", "HSE06 DFPT permittivity and Born charges with their ground state (14 atoms, 30 k-points, further k-points of its own for the field's response, spin-polarised): 12 min on 32 vCPUs (AMD EPYC).", "Together these used 8.1 vCPU-hours."]}}